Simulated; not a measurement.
{"formula": "Y5AsSe4", "space_group": "Immm", "property": "optical response and colour of a metal", "method": {"name": "r²SCAN", "program": "dft", "known_error": "In our tests on 21 metals, its reflectance near 633 nm missed the measured one by 4 percentage points in the median, but by 19 to 28 in copper, TiN and AuAl₂, and in an earlier test by 38 in VN."}, "notes": ["The spectrum is that of independent particles, without local fields or spin–orbit coupling. The free electrons' damping isn't calculated, but taken as 0.1 eV. The transitions between bands are smeared by 0.1 eV, and their lifetimes, which would smooth peaks and dips, are left out.", "A reflectance is a flat surface's at normal incidence, and the colour is that of its mirror reflection in daylight. They and ε are means over polarisations. The film is free-standing and has that mean ε, and the sunlight is AM1.5G. The sphere is far smaller than the wavelength, and a value for a range is a mean over photon energy. The dip is the lowest clear local minimum from 390 to 750 nm, and its place is only rough.", "The lowest plasmon is taken as the first energy at which ε₁ rises through zero with an ε₂ under 2, or under 5 if that zero is sharp. The strongest peak of energy loss can lie far higher."], "values": {"unscreened_plasma_energy_of_free_electrons_eV": 5.67, "least_unscreened_plasma_energy_over_polarisations_eV": 5.49, "polarisation_of_plasmon_and_onset": "none, as they are those of the mean ε", "lowest_plasmon_eV": 2.24, "interband_onset_eV": null, "width_of_clear_window_above_plasmon_eV": 0.0, "reflectance_percent": {"450 nm": 12, "550 nm": 16, "633 nm": 60, "650 nm": 66}, "permittivity_at_633_nm": {"ε1": -2.5, "ε2": 1.6}, "dip_in_reflectance": {"wavelength_nm": 510, "reflectance_percent": 9}, "interband_ε2": {"0.5 eV": 5.4, "0.75 eV": 1.7, "1 eV": 1.1, "1.25 eV": 1.1, "1.5 eV": 1.2, "2 eV": 1.2, "3 eV": 2.4, "5 eV": 6.7}, "plasmonic_quality_−ε1/ε2_at_633_nm": 1.5, "colour_CIELAB": {"L*": 57, "a*": 39, "b*": 27, "C*": 47}, "sunlight_absorbed_by_an_opaque_piece_percent": 38, "daylight_through_a_10_nm_film_percent": 83, "width_of_hyperbolic_range_eV": 0.0, "absorption_of_a_small_sphere_in_water_um2_per_um3": {"400 to 700 nm": 35, "700 to 1350 nm": 12}, "mean_interband_ε2_from_800_to_2500_nm": 1.6}, "structure": {"cell": {"a": 4.084, "b": 5.768, "c": 20.413}, "sites": [["Y", "2a", 0, 0, 0], ["Y", "4i", 0, 0, 0.2008], ["Y", "4i", 0, 0, 0.4032], ["As", "2d", 0.5, 0, 0.5], ["Se", "4j", 0.5, 0, 0.1009], ["Se", "4j", 0.5, 0, 0.3007]], "relaxed_in": "r²SCAN", "starting_structure": "a calculated one from the Alexandria database"}, "ground_state": {"method": "r²SCAN", "program": "dft", "energy_above_hull_meV_per_atom": 7, "magnetic_order": "none"}, "notes_on_the_results": {"notes": ["The free electrons' plasma energy is 5.67 eV (5.5 along a, 6.0 along b and 5.5 along c). With the transitions between bands, the lowest plasmon lies at 2.24 eV, where the mean ε₁ rises through zero and ε₂, with the free electrons' part, is 1.5. By axis, the lowest plasmons are: 2.22 eV along a, 2.24 eV along b and 2.25 eV along c.", "Up to 8 eV, the mean ε₂ of the transitions between bands has a local peak of 8.3 at 6.3 eV. It is already over 1 at 0.3 eV, the lowest energy that is looked at, so no onset is given. It is over 1 at the plasmon, so no clear window, in which it would stay under 1, opens there.", "At 633 nm, depending on the polarisation, it reflects 58% along a, 61% along b and 61% along c, a contrast of 3 points.", "Between 0.5 and 5 eV, a small sphere of it in water absorbs with its most prominent peak at 1.87 eV, where its cross-section for each volume is 118 μm² per μm³ and ε is −3.5 + 1.6i for the polarisation that absorbs most. The sphere's plasmon needs ε₁ near −3.5 and a small ε₂.", "From 7.29 eV to 7.62 eV, ε₁ is negative for one polarisation and positive for another. But to count as hyperbolic it has to be larger in size than ε₂ in both, and no such range is 0.05 eV wide. Within that stretch it comes nearest at 7.48 eV, where ε is −0.28 + 7.0i along a, −0.41 + 7.2i along b and 0.24 + 6.9i along c."]}, "run_times": {"this_property": ["r²SCAN single point with independent-particle optics (10 atoms, 288 k-points, 93 empty bands, k·p interpolation between the k-points): 49 min on 4 vCPUs (AMD EPYC)."]}}